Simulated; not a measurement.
{"formula": "C4H12Cl4FeP", "space_group": "P6_3mc", "property": "electric field gradients and quadrupole couplings", "method": {"name": "r²SCAN+rVV10", "program": "dft", "known_error": "In our tests on 74 crystals, none a known magnet or with a U, 83 quadrupole couplings lay typically 10% from the measured ones, but small ones can be far off, and in four salts with nearly degenerate d orbitals Fe's Mössbauer splittings were mostly 1.6 to 3 times too large."}, "notes": ["The gradients are for atoms at rest. Vzz is the tensor's principal value of largest size. A coupling is the size of eQVzz/h, for the isotope's tabulated quadrupole moment Q (Stone, IAEA, INDC(NDS)-0833, 2021). A site's number counts its element's sites in the structure's order.", "The gradients are those of the magnetic state, whose order, uneven filling of the orbitals or slight distortion can give a site a gradient or an asymmetry that the structure's symmetry forbids. Where it makes a site's atoms differ, the largest is given. An NQR line leaves out the hyperfine field of that order, which would split it.", "Our tests had no ²H. Where water or a CH₃, NH₃ or NH₄ group turns, a measured coupling is an average, and can be far smaller.", "The remaining notes are on the crystal's structure and ground state.", "Without a U, the gap in r²SCAN+rVV10 of a compound with moments on an open d shell can be several times too narrow.", "r²SCAN+rVV10 can choose the wrong magnetic order, or give one to a crystal that really has none."], "structure": {"cell": {"a": 7.472, "c": 12.114}, "sites": [["Fe", "2a", 0, 0, -0.0035], ["C", "2b", "1/3", "2/3", 0.0951], ["C", "6c", 0.4635, 0.5365, 0.2914], ["P", "2b", "1/3", "2/3", 0.2425], ["H", "6c", 0.2537, 0.7463, 0.0658], ["H", "6c", 0.4632, 0.5368, 0.3814], ["H", "12d", -0.0051, 0.3779, 0.2608], ["Cl", "2a", 0, 0, 0.3148], ["Cl", "6c", 0.1611, 0.8389, 0.5542]], "relaxed_in": "r²SCAN+rVV10", "starting_structure": "a calculated one from the Materials Project"}, "values": {"sites": {"Fe": {"Vzz_1e21_V_per_m2": 0.39, "asymmetry": 0.03}, "C1": {"Vzz_1e21_V_per_m2": 1.11, "asymmetry": 0.0}, "C2": {"Vzz_1e21_V_per_m2": 1.12, "asymmetry": 0.03}, "P": {"Vzz_1e21_V_per_m2": 0.046, "asymmetry": 0.0}, "H1": {"Vzz_1e21_V_per_m2": 2.78, "asymmetry": 0.03, "isotope": "2H", "quadrupole_coupling_size_MHz": 0.192, "highest_NQR_line_MHz": 0.145}, "H2": {"Vzz_1e21_V_per_m2": 2.75, "asymmetry": 0.03, "isotope": "2H", "quadrupole_coupling_size_MHz": 0.19, "highest_NQR_line_MHz": 0.144}, "H3": {"Vzz_1e21_V_per_m2": 2.76, "asymmetry": 0.03, "isotope": "2H", "quadrupole_coupling_size_MHz": 0.191, "highest_NQR_line_MHz": 0.144}, "Cl1": {"Vzz_1e21_V_per_m2": 9.03, "asymmetry": 0.0, "Vzz_axis": "along c (towards a neighbouring Fe)", "isotope": "35Cl", "quadrupole_coupling_size_MHz": 17.8, "highest_NQR_line_MHz": 8.92}, "Cl2": {"Vzz_1e21_V_per_m2": 8.95, "asymmetry": 0.07, "Vzz_axis": "towards a neighbouring Fe", "isotope": "35Cl", "quadrupole_coupling_size_MHz": 17.7, "highest_NQR_line_MHz": 8.84}}}, "ground_state": {"method": "r²SCAN+rVV10", "program": "dft", "energy_above_hull_meV_per_atom": 0, "magnetic_order": "antiferromagnetic"}, "notes_on_the_results": {"notes": ["By Löwdin's projections, Cl1's p orbital along the axis of Vzz holds 1.75 electrons, and the two across it 1.90 each on average; Cl2's p orbital along the axis of Vzz holds 1.75 electrons, and the two across it 1.90 each on average. These counts move charge from anions to cations, so they compare only between sites with like neighbours, and to about 0.03 electron. In our tests an imbalance of under 0.2 electron followed the gradient poorly."]}, "run_times": {"this_property": ["r²SCAN+rVV10 single point with electric field gradients (88 atoms, 54 k-points, spin-polarised): 87 s on 16 vCPUs (AMD EPYC).", "r²SCAN+rVV10 single point (88 atoms, 54 k-points, spin-polarised): 2.4 min on 16 vCPUs (AMD EPYC).", "Together these used 62 vCPU-minutes."]}}